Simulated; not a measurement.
{"formula": "Ag6Zn2Ga", "space_group": "C2/c", "property": "orbital make-up of the electronic states", "method": {"name": "r²SCAN, with Löwdin's projections of the states", "program": "our DFT code", "known_error": "In our tests on 61 crystals, our DFT code and VASP agreed within 0.05 eV on a centre and 1 point on a share nine times in ten, but another choice of orbitals often changes a share by 10 to 60% of itself, and typically moves a centre by 0.1 eV, or by 0.3 for an early metal's d and 0.7 for a metal's p."}, "notes": ["Our DFT code projects the states on free atoms' orbitals, made orthogonal by Löwdin's method, and our own script averages over energy, so counts and shares are approximate.", "A shell's centre is the mean energy of the middle 80% of its filled states, over all its element's atoms, and its marks are the means around their 10% and 90% points. Its count includes its share of the bonds, so a formally empty shell has one too.", "In our tests against measurement (in arXiv:1505.05245 and arXiv:2007.11150), r²SCAN put the d states of Zn and Cd 1.6 to 3.2 eV too high.", "Energies are from the Fermi level, and states are counted down to −12 eV, or −17 for Zn 3d, Ga 4s and Ga 4p. A shell may have gaps between its marks, so its centre is a mean and needn't be a level. Weight in a distant band can pull a mark far out, and the centre too.", "Densities of states are of both spins, and are converged to about 5%, except beside narrow peaks and in dips. Those at the Fermi level are averaged over about 0.1 eV, so beside a steep edge they take in its tail."], "caution": "Some of these results are doubtful; see the notes after them.", "structure": {"cell": {"a": 13.049, "b": 9.473, "c": 4.852, "beta": 97.24}, "sites": [["Ag", "8f", 0.0581, 0.1228, 0.0219], ["Ag", "8f", 0.111, 0.3725, 0.3144], ["Ag", "8f", 0.2236, 0.3742, 0.8549], ["Zn", "8f", 0.1685, 0.1228, 0.5832], ["Ga", "4e", 0, 0.6283, 0.25]], "relaxed_in": "r²SCAN", "starting_structure": "a calculated one from the Alexandria database"}, "values": {"filled_shells": {"Ag 4d": {"electrons_per_atom": 9.8, "centre_eV": -5.2, "lower_mark_eV": -6.5, "upper_mark_eV": -4.0}, "Zn 3d": {"electrons_per_atom": 10.0, "centre_eV": -7.78, "lower_mark_eV": -7.9, "upper_mark_eV": -7.0}, "Ga 4s": {"electrons_per_atom": 1.5, "centre_eV": -6.31, "lower_mark_eV": -9.1, "upper_mark_eV": -1.2}, "Ga 4p": {"electrons_per_atom": 2.7, "centre_eV": -3.44, "lower_mark_eV": -7.0, "upper_mark_eV": -0.6}}, "states_at_the_fermi_level_per_eV_per_atom": 0.26, "mean_states_per_eV_per_atom_in_ranges_from_the_fermi_level": {"−1.5 to 0 eV": 0.26, "−0.3 to 0 eV": 0.26, "0 to 0.3 eV": 0.25, "0 to 1.5 eV": 0.25}, "shares_at_the_fermi_level_percent": {"Ga 4p": 19, "Ag 4d": 11, "Ga 4s": 7, "the rest": 62}, "states_at_the_fermi_level_per_eV_per_atom_of_its_element": {"Ag 4d": 0.044, "Zn 3d": 0.004, "Ga 4s": 0.16, "Ga 4p": 0.46}}, "ground_state": {"method": "r²SCAN", "program": "our DFT code", "energy_above_hull_meV_per_atom": 55, "magnetic_order": "none"}, "notes_on_the_results": {"notes": ["Within 1.5 eV of the Fermi level the density of states, per eV and atom and averaged over about 0.1 eV, is highest (0.31) at −1.45 eV. Within 1.5 eV of the Fermi level it is lowest (0.22) at −0.85 eV.", "The rest of the states lies in shells that aren't named, such as most elements' outer s, or in no orbital, as between the atoms. At the Fermi level it is so large that the named shells are a poor description. Most metals' empty p shells aren't projected on, so their neighbours' counts and shares take in part of that weight."]}, "run_times": {"this_property": ["Our DFT code, r²SCAN single point with density of states (18 atoms, 200 k-points, 1,134-point k-mesh for the density of states): 3.1 min on 16 vCPUs (Intel Xeon)."]}}